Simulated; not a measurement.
{"formula": "KNpGeBr6", "space_group": "P-31c", "property": "Mössbauer parameters", "of": {"nucleus": "237Np"}, "method": {"name": "r²SCAN", "program": "dft", "known_error": "In our tests its isomer shifts missed 6 measured ones by 6 mm/s on average, of a range of 92."}, "notes": ["The parameters are for atoms at rest. They are calculated with harder PAW data than usual. Velocities are for the γ ray of 59.54 keV. They are calculated without the U, on the structure and in the magnetic order that r²SCAN+U gave. The coupling is eQVzz, for the ground level's tabulated quadrupole moment Q of +3886 mb (Stone, IAEA, INDC(NDS)-0833, 2021).", "The isomer shift is against NpAl₂, from the density at the nucleus by a straight line that is fitted to the measured shifts of 6 sites. So few sites, of which only one is in a metal, make the known error itself unsure. The one of Np(VI) was missed by 16 mm/s when it was left out of the fit. We haven't compared this nucleus's calculated couplings with measured ones.", "Spin–orbit coupling is left out, which can move the gradients at and beside Np. In our tests it moved some heavy elements' by next to nothing, and Bi's in Bi₂Se₃ by over half.", "The gradients are those of the magnetic state, whose order, uneven filling of the orbitals or slight distortion can give a site a gradient or an asymmetry that the structure's symmetry forbids.", "The remaining notes are on the crystal's structure and ground state.", "The ground state's moments on neptunium are the spins alone, without the orbital moments that spin–orbit coupling brings. The real moments on neptunium, and their order, may be quite different, or they may vanish.", "r²SCAN+U can choose the wrong magnetic order, or give one to a crystal that really has none."], "caution": "The crystal's structure or ground state is in some doubt; see the notes after the results.", "values": {"sites": {"Np": {"isomer_shift_mm_per_s": 29, "quadrupole_coupling_mm_per_s": null}}}, "structure": {"cell": {"a": 7.373, "c": 14.2}, "sites": [["K", "2b", 0, 0, 0], ["Np", "2c", "1/3", "2/3", 0.25], ["Ge", "2d", "2/3", "1/3", 0.25], ["Br", "12i", 0.0094, 0.3719, 0.6338]], "relaxed_in": "r²SCAN+U (U = 1 eV on Np)", "starting_structure": "a calculated one from the Alexandria database"}, "ground_state": {"method": "r²SCAN+U", "program": "dft", "energy_above_hull_meV_per_atom": 36, "magnetic_order": "ferromagnetic", "kind_of_order_is_decided_in_this_method": false}, "notes_on_the_results": {"notes": ["At Np the calculation gives a quadrupole coupling eQVzz of −1.59 mm/s, from Vzz = −0.81 along c and η = 0, with Vzz in 10²¹ V/m².", "No quadrupole coupling is given as a value, since the f shell may be partly filled, and this calculation can't be relied on for which of its orbitals are filled.", "No hyperfine field is given, since at Np it usually comes mostly from the 5f electrons' orbital moment, which needs spin–orbit coupling.", "The remaining notes are on the crystal's structure and ground state.", "The magnetic order is undecided, since the lowest states are too close to rank with confidence. The spins lie 7.4 Å or more apart and hardly couple, so they would be paramagnetic at all but the lowest temperatures.", "The electrons with a U may settle in several states, and this is the lowest that a search found in this cell."]}, "run_times": {"this_property": ["r²SCAN single point (18 atoms, 18 k-points, spin-polarised): 68 s on 4 vCPUs (Intel Xeon).", "r²SCAN single point (18 atoms, 75 k-points, spin-polarised): 45 s on 16 vCPUs (Intel Xeon).", "r²SCAN single point with electric field gradients (18 atoms, 75 k-points, spin-polarised, 800 eV cutoff): 1.7 min on 16 vCPUs (Intel Xeon).", "Together these used 43 vCPU-minutes."]}}